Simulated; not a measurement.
{"formula": "LuNpO4", "space_group": "P4/mmm", "property": "effective masses", "method": {"name": "r²SCAN without spin–orbit coupling or phonons, as the bare bands' conductivity masses, averaged over each edge's carriers at 300 K", "program": "The DFT code and BoltzTraP2 26.3.1"}, "notes": ["A carrier's mass is the harmonic mean over directions.", "The distance to the next band is the least at one k-point, among the states within 0.1 eV of the edge.", "A density-of-states mass is that of one band with both spins which would hold as many carriers.", "r²SCAN puts lutetium's filled 4f level too high, so it may form the valence top here or mix into it, where a real crystal's doesn't.", "The moments are held in their order, which a real crystal may have lost at 300 K. Another order, even of nearly the same energy, can halve or double a heavy mass.", "Values are capped at 50 mₑ. A heavier mass is only rough, and the interpolation's noise can make it far too light.", "In reality an actinide's 5f bands are much changed by spin–orbit coupling and by correlation, which are left out, so the figures for any edge that is made of them are only a rough guide.", "The remaining notes are on the crystal's structure and ground state.", "A partly filled 5f shell has several states in r²SCAN, and a calculation can end in one that is up to 0.1 eV per atom above the lowest, with another gap and another ranking of the magnetic orders.", "The ground state's moments on neptunium are the spins alone, without the orbital moments that spin–orbit coupling brings. The real moments on neptunium, and their order, may be quite different, or they may vanish.", "r²SCAN puts the filled 5f levels of neptunium too high and the empty ones too low, so the real gap may be much wider than r²SCAN's, as it was by 1.5 to 2 eV in our tests of three dioxides.", "The ground state's two gaps alone don't show whether spin–orbit coupling has inverted the bands.", "With spin–orbit coupling a gap in r²SCAN is usually too narrow, unless the bands are inverted, so it needn't be nearer the real one than the gap without.", "r²SCAN can choose the wrong magnetic order, or give one to a crystal that really has none."], "caution": "Some of these results are doubtful; see the notes after them.", "structure": {"cell": {"a": 3.732, "c": 5.265}, "sites": [["Lu", "1a", 0, 0, 0], ["Np", "1d", 0.5, 0.5, 0.5], ["O", "4i", 0, 0.5, 0.258]], "relaxed_in": "r²SCAN", "starting_structure": "a calculated one, made by putting other elements into a structure from the Materials Project or the Crystallography Open Database and relaxing it with the learned potential PET-OMat"}, "values": {"electron_mass_mₑ": 2.1, "electron_masses_by_direction_mₑ": {"in the ab plane": 1.4, "along c": "over 50"}, "electron_density_of_states_mass_mₑ": 2.4, "effective_density_of_conduction_states_at_300_K_per_cm3": 9.4e+19, "conduction_bottom_at": "Z", "distance_to_the_next_conduction_band_of_its_spin_eV": 0.82, "distance_to_the_conduction_bottom_of_the_other_spin_eV": 0.92, "hole_mass_mₑ": 5.2, "hole_masses_by_direction_mₑ": {"in the ab plane": 4.2, "along c": 10}, "hole_density_of_states_mass_mₑ": 5.1, "effective_density_of_valence_states_at_300_K_per_cm3": 2.9e+20, "valence_top_at": "Γ", "distance_to_the_next_valence_band_of_its_spin_eV": 0.0, "distance_to_the_valence_top_of_the_other_spin_eV": 0.62}, "ground_state": {"method": "r²SCAN", "program": "dft", "energy_above_hull_meV_per_atom": 47, "magnetic_order": "ferromagnetic", "kind_of_order_is_decided_in_this_method": false}, "notes_on_the_results": {"notes": ["Spin–orbit coupling, which is left out, takes much of r²SCAN's gap, so the real masses may be far from these, and even several times lighter.", "Electrons, whose edge lies at Z: 1.42 mₑ in the ab plane and 85 along c, with a harmonic mean of 2.11. Their density-of-states mass, that of one band with both spins which would hold as many carriers as all their valleys do, is 2.41 mₑ. At the edge's own wavevector, the next band of its spin lies 1.20 eV higher. Among the states within 0.1 eV of the edge, that vertical distance falls to about 0.82 eV. The other spin's edge lies about 0.92 eV higher.", "Two bands of one spin meet at the valence top, to within 5 meV.", "HSE06 puts the valence top at M, so the holes' masses may differ from these.", "The gap of these bands, 0.38 eV, is well under HSE06's, 2.23, so their edges may be other states than the real ones, or have other shapes.", "The remaining notes are on the crystal's structure and ground state.", "The crystal lies 47 meV per atom above another structure of this formula, one built by analogy with a form of TlNpO₄, in space group I4/mcm.", "The magnetic order is undecided, since the lowest states are too close to rank with confidence.", "The gap depends on the order: in r²SCAN and on the same k-points, another state, with opposed spins and no net moment, has a gap that is 0.06 eV wider."], "on_the_method": {"known_error": "We have no test on magnets or on bands as narrow as its holes', whose masses depend strongly on the functional, and whose real carriers often hop as small polarons."}}, "run_times": {"this_property": ["r²SCAN single point with band energies, 2 runs (6 atoms, 512 k-points, spin-polarised): 23 s (bands at 84 k-points) and 24 s (bands at 162 k-points) on 4 vCPUs (AMD EPYC).", "r²SCAN single point with band energies, 3 runs (6 atoms, 512 k-points, spin-polarised): from 12 s (bands at 277 k-points) to 17 s (bands at 320 k-points) on 16 vCPUs (AMD EPYC), summing to 42 s.", "BoltzTraP2, band interpolation and Boltzmann transport (6 atoms, 4 bands, 495 irreducible k-points): 8 s on 4 vCPUs (Intel Xeon).", "Together these used 15 vCPU-minutes."]}}